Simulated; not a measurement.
{"material": "Mo₂C on ZnSe(110)", "family": "semiconductors under one contact", "design": {"semiconductor": "ZnSe", "face": "(110)", "contact": "Mo2C"}, "name": "Mo₂C on ZnSe(110)", "semiconductor": "ZnSe", "semiconductor_face": "(110)", "contact": "Mo2C", "contact_structure": "ζ-Fe₂N type", "contact_space_group": "Pbcn", "spin": "none, so any magnetic order is left out", "terminating_element": null, "segregated_element": null, "method": "Periodic cells of alternating semiconductor and contact, each with two interfaces and its own orientation of the contact, which takes the strain. The learned potential PET-MAD chose each cell's endings and arrangement. Our DFT code then relaxed all but the semiconductor's middle in r²SCAN (PAW, 480 eV). A barrier joins r²SCAN's Fermi level to the bulk's HSE06 band edges through the electrostatic potential in that middle, with spin–orbit coupling in the valence edge. It and the interface energy are means of the cell's two interfaces. The interface energy is against the bulk semiconductor and the strained contact, whose strain energy is the learned potential's, at the chemical potentials given, which are in the middle of any range that is left free, and against the pure element for any added atoms. That with no reservoir has each cell at the potentials that favour it least, of those that the two crystals allow. A relaxation has settled once its forces are under 0.12 eV/Å and the next step promises under 0.03 eV, or once they are under 0.35 eV/Å and two steps have gained under 0.03 eV.", "check_against_measurements": {"summary": "The calculated electron barriers were compared with 84 published values, for cleanly laid metals and a few silicides on 16 semiconductors, and their difference between two semiconductors under one contact was 0.42 eV off (root mean square), or 0.38 eV without two partly finished cases. Diamond, SiC, GaN and ZnO were then set aside, as their barriers had been 0.6 to 1.2 eV off in separate checks of changing the contact, and on the other eleven it was 0.30 eV off, against 0.58 eV for predicting none, with barriers that were 0.16 eV too low on average, and nearly 0.4 eV on ZnS, ZnTe and CdTe. The difference between two contacts on one III–V crystal was worse than predicting none, and so was that between two nitrides or other such compounds on Si or Ge. On Ge, counting a later comparison, six of the seven contacts that were calculated under 0.35 eV measure 0.49 to 0.60. The ordered alloys, InAs, GaSb, AlSb, AlP, BP, BAs, BeTe, CdSe, the polar faces of CdS, compound contacts on any of these but Si and Ge, hole barriers, interface energies and the effect of changing the face are unchecked.", "properties": {"electron barrier": {"bar": "missed, with an error in a change of 0.42 eV, against a bar of 0.40 and 1.50 for predicting no change, once two partly finished cases are counted", "least_change_taken_as_resolved": "0.45 eV"}}, "failed": {"a barrier's change between two contacts on one III–V crystal": "an error in a change of 0.22 eV, against a bar of 0.40 and 0.17 for predicting no change", "a barrier's change between two nitrides or other such compounds on Si or Ge": "an error in a change of 0.36 eV, against a bar of 0.40 and 0.26 for predicting no change"}}, "notes": ["every interface is clean and at 0 K; the search lets the outer 3 to 4 Å of each crystal mix, which for a reactive metal can take up most or all of the contact, as that may be only 11 Å thick", "the search is short and can miss the lowest arrangement, and the barriers have no image lowering or band bending", "the k-mesh is shifted to leave out the zone's centre, so states at a band's very edge aren't sampled; a negative barrier means that the Fermi level lies in the band, and its size is rough", "VASP supplied the band edges' small steps from the k-mesh to the true extrema, and the spin–orbit shift"], "caution": "Some of these results are doubtful; see the notes after them.", "electron_barrier_eV": 0.47, "hole_barrier_eV": 1.82, "hse06_band_gap_eV": 2.29, "interface_energy_J_per_m2": 1.9, "interface_energy_with_no_reservoir_J_per_m2": 2.43, "values_are": "means over the cells", "cells_without_a_result": 0, "barrier_standard_error_eV": 0.1, "barrier_standard_error_is": "from the 0.14 eV by which such a contact's cells usually scatter", "chemical_potentials_against_the_elements_eV": {"Zn": -0.85, "Se": -0.85, "Mo": -0.13, "C": -0.26}, "cells": [{"contact_face": "(100)", "contact_strains_percent": [2.5, -6.3], "area_angstrom2": 90.8, "formula": "C30Mo72Se54Zn49", "electron_barrier_eV": 0.4, "hole_barrier_eV": 1.89, "interface_energy_J_per_m2": 1.9, "rough_electron_barriers_at_the_semiconductors_upper_and_lower_faces_from_the_field_in_its_middle_eV": [0.23, 0.57], "k_mesh": [6, 2, 1], "largest_force_eV_per_angstrom": 0.081, "relaxation_settled": true, "thickest_mixed_layer_angstrom": 0.0, "contact_atoms": 102, "contact_atoms_over_3.6_angstrom_from_the_semiconductors": 71, "structure_from_the_learned_potential": {"lattice_angstrom": [[0.0, 5.667, 0.0], [-16.029, 0.0, 0.0], [-5.165, 0.271, 40.767]], "species": ["Mo", "Mo", "Mo", "Mo", "Mo", "Mo", "Mo", "Mo", "Mo", "Mo", "Mo", "Mo", "C", "C", "C", "C", "C", "C", "Mo", "Mo", "Mo", "Mo", "Mo", "Mo", "Mo", "Mo", "Mo", "Mo", "Mo", "Mo", "Se", "Se", "Se", "Se", "Se", "Zn", "Zn", "Se", "Se", "Se", "Se", "Zn", "Zn", "Zn", "Zn", "Zn", "Zn", "Zn", "Zn", "Se", "Se", "Se", "Se", "Se", "Se", "Se", "Se", "Zn", "Zn", "Zn", "Zn", "Se", "Se", "Se", "Se", "Zn", "Zn", "Zn", "Zn", "Se", "Se", "Se", "Se", "Zn", "Zn", "Zn", "Zn", "Se", "Se", "Se", "Se", "Zn", "Zn", "Zn", "Zn", "Se", "Se", "Se", "Se", "Zn", "Zn", "Zn", "Zn", "Se", "Se", "Se", "Se", "Zn", "Zn", "Zn", "Zn", "Se", "Se", "Se", "Se", "Zn", "Zn", "Zn", "Zn", "Se", "Se", "Se", "Se", "Zn", "Zn", "Zn", "Zn", "Zn", "Zn", "Zn", "Zn", "Se", "Se", "Se", "Se", "Zn", "Zn", "Se", "Se", "Zn", "Se", "Se", "Se", "Mo", "Mo", "Mo", "Mo", "Mo", "Mo", "Mo", "Mo", "Mo", "Mo", "Mo", "Mo", "C", "C", "C", "C", "C", "C", "Mo", "Mo", "Mo", "Mo", "Mo", "Mo", "Mo", "Mo", "Mo", "Mo", "Mo", "Mo", "C", "C", "C", "C", "C", "C", "Mo", "Mo", "Mo", "Mo", "Mo", "Mo", "Mo", "Mo", "Mo", "Mo", "Mo", "Mo", "C", "C", "C", "C", "C", "C", "Mo", "Mo", "Mo", "Mo", "Mo", "Mo", "Mo", "Mo", "Mo", "Mo", "Mo", "Mo", "C", "C", "C", "C", "C", "C"], "cartesian_positions_angstrom": [[-11.808, 3.336, -16.768], [-14.437, 1.919, -16.727], [-9.079, 1.934, -16.731], [-6.381, 3.311, -16.735], [-3.732, 1.925, -16.724], [-6.438, 0.467, -16.749], [-1.065, 3.352, -16.656], [-11.793, 0.516, -16.745], [-14.478, 4.778, -16.729], [-3.759, 4.769, -16.704], [-1.104, 0.466, -16.71], [-9.134, 4.793, -16.669], [-8.133, 3.349, -15.539], [-5.517, 1.879, -15.533], [-10.821, 1.969, -15.508], [-13.544, 3.382, -15.495], [-0.163, 1.877, -15.47], [-2.805, 3.33, -15.437], [-9.906, 0.395, -14.481], [-1.996, 1.642, -14.464], [-12.714, 5.009, -14.434], [-4.622, 0.383, -14.417], [-15.31, 3.38, -14.357], [-4.568, 3.336, -14.356], [-7.226, 4.75, -14.344], [-12.562, 1.983, -14.355], [-15.297, 0.395, -14.339], [-7.277, 1.87, -14.328], [-9.888, 3.374, -14.285], [-1.918, 4.722, -14.134], [-8.333, 0.43, -12.558], [-11.777, 3.63, -12.513], [-8.124, 3.306, -12.431], [-3.79, 4.742, -12.362], [-0.101, 4.688, -12.334], [-14.266, 1.848, -12.329], [-5.322, 1.872, -12.274], [-1.985, 1.57, -10.236], [-10.088, 1.594, -10.036], [-5.902, 1.4, -9.974], [-14.068, 1.365, -9.978], [-0.134, 5.74, -9.941], [-3.826, 5.746, -9.897], [-8.087, 0.329, -9.753], [-11.964, 0.26, -9.598], [-1.994, 2.721, -8.088], [-10.009, 2.84, -7.98], [-14.098, 2.857, -7.99], [-5.954, 2.887, -7.986], [-0.053, 4.244, -8.041], [-7.997, 4.258, -8.058], [-3.942, 4.235, -8.025], [-12.051, 4.204, -7.977], [-14.025, 1.417, -6.011], [-10.018, 1.417, -6.011], [-6.011, 1.417, -6.011], [-2.004, 1.417, -6.011], [-12.022, 0.0, -6.011], [-8.014, 0.0, -6.011], [-4.007, 0.0, -6.011], [0.0, 0.0, -6.011], [-12.022, 4.25, -4.007], [-8.014, 4.25, -4.007], [-4.007, 4.25, -4.007], [0.0, 4.25, -4.007], [-10.018, 2.834, -4.007], [-6.011, 2.834, -4.007], [-2.004, 2.834, -4.007], [-14.025, 2.834, -4.007], [-10.018, 1.417, -2.004], [-6.011, 1.417, -2.004], [-2.004, 1.417, -2.004], [-14.025, 1.417, -2.004], [-8.014, 0.0, -2.004], [-4.007, 0.0, -2.004], [0.0, 0.0, -2.004], [-12.022, 0.0, -2.004], [-8.014, 4.25, 0.0], [-4.007, 4.25, 0.0], [0.0, 4.25, 0.0], [-12.022, 4.25, 0.0], [-6.011, 2.834, 0.0], [-2.004, 2.834, 0.0], [-14.025, 2.834, 0.0], [-10.018, 2.834, 0.0], [-6.011, 1.417, 2.004], [-2.004, 1.417, 2.004], [-14.025, 1.417, 2.004], [-10.018, 1.417, 2.004], [-4.007, 0.0, 2.004], [0.0, 0.0, 2.004], [-12.022, 0.0, 2.004], [-8.014, 0.0, 2.004], [-4.007, 4.25, 4.007], [0.0, 4.25, 4.007], [-12.022, 4.25, 4.007], [-8.014, 4.25, 4.007], [-2.004, 2.834, 4.007], [-14.025, 2.834, 4.007], [-10.018, 2.834, 4.007], [-6.011, 2.834, 4.007], [-2.004, 1.417, 6.011], [-14.025, 1.417, 6.011], [-10.018, 1.417, 6.011], [-6.011, 1.417, 6.011], [0.0, 0.0, 6.011], [-12.022, 0.0, 6.011], [-8.014, 0.0, 6.011], [-4.007, 0.0, 6.011], [-3.961, 4.124, 7.914], [-12.079, 4.266, 8.033], [-15.98, 4.28, 8.05], [-8.038, 4.252, 8.098], [-1.884, 2.842, 7.97], [-10.087, 2.878, 7.982], [-6.032, 2.856, 7.978], [-14.032, 2.763, 8.051], [-3.913, 5.784, 9.546], [-12.233, 5.806, 9.889], [-8.058, 0.219, 9.918], [-15.884, 5.791, 9.95], [-1.963, 1.405, 9.981], [-5.884, 1.372, 9.989], [-10.16, 1.457, 10.002], [-14.062, 1.649, 10.198], [-10.843, 2.078, 12.284], [-4.837, 1.098, 12.284], [-0.016, 4.899, 12.351], [-12.369, 4.965, 12.38], [-1.869, 1.887, 12.367], [-8.074, 3.583, 12.426], [-4.446, 3.858, 12.411], [-7.869, 0.709, 12.58], [-14.246, 4.971, 14.151], [-6.279, 3.669, 14.282], [-8.899, 2.146, 14.338], [-0.871, 3.589, 14.335], [-3.611, 2.212, 14.331], [-8.915, 5.024, 14.361], [-11.606, 3.575, 14.367], [-3.538, 5.211, 14.366], [-0.794, 0.608, 14.4], [-11.559, 0.634, 14.437], [-14.148, 1.895, 14.493], [-6.312, 0.712, 14.518], [-13.357, 3.588, 15.46], [-2.619, 3.654, 15.472], [-15.996, 2.146, 15.485], [-5.353, 2.264, 15.516], [-10.65, 2.141, 15.548], [-8.034, 3.62, 15.552], [-7.041, 5.058, 16.692], [-1.686, 5.055, 16.697], [-12.408, 5.033, 16.72], [-4.387, 0.788, 16.718], [-15.057, 0.738, 16.736], [-15.101, 3.62, 16.67], [-9.735, 0.74, 16.768], [-12.426, 2.189, 16.751], [-9.785, 3.582, 16.753], [-1.74, 2.196, 16.724], [-4.356, 3.628, 16.742], [-7.1, 2.208, 16.748], [-2.647, 0.777, 17.954], [-7.996, 0.762, 17.97], [-13.333, 0.758, 17.98], [-16.01, 5.007, 17.966], [-5.314, 5.038, 17.949], [-10.682, 5.014, 17.973], [-0.919, 3.572, 19.138], [-6.247, 3.593, 19.154], [-11.614, 3.584, 19.169], [-3.586, 2.227, 19.136], [-8.936, 2.208, 19.16], [-14.275, 2.198, 19.159], [-3.591, 5.057, 19.181], [-8.94, 5.043, 19.21], [-14.287, 5.03, 19.188], [-0.912, 0.749, 19.179], [-6.269, 0.75, 19.184], [-11.609, 0.746, 19.204], [-2.657, 3.611, 20.377], [-7.984, 3.599, 20.383], [-13.35, 3.597, 20.398], [-16.012, 2.192, 20.388], [-5.325, 2.194, 20.378], [-10.668, 2.195, 20.395], [-15.062, 0.75, 21.589], [-4.401, 0.754, 21.583], [-9.721, 0.754, 21.587], [-1.723, 5.051, 21.579], [-7.05, 5.036, 21.592], [-12.394, 5.044, 21.573], [-1.716, 2.234, 21.628], [-7.055, 2.202, 21.626], [-12.397, 2.21, 21.633], [-15.085, 3.588, 21.627], [-4.389, 3.582, 21.625], [-9.715, 3.59, 21.62], [-2.666, 0.782, 22.794], [-7.996, 0.766, 22.81], [-13.343, 0.76, 22.811], [-16.024, 5.037, 22.813], [-5.332, 5.013, 22.801], [-10.654, 5.019, 22.81]]}, "structure_relaxed_in_r2scan": {"lattice_angstrom": [[0.0, 5.667, 0.0], [-16.029, 0.0, 0.0], [-5.164, 0.232, 40.736]], "species": ["Mo", "Mo", "Mo", "Mo", "Mo", "Mo", "Mo", "Mo", "Mo", "Mo", "Mo", "Mo", "C", "C", "C", "C", "C", "C", "Mo", "Mo", "Mo", "Mo", "Mo", "Mo", "Mo", "Mo", "Mo", "Mo", "Mo", "Mo", "Se", "Se", "Se", "Se", "Se", "Zn", "Zn", "Se", "Se", "Se", "Se", "Zn", "Zn", "Zn", "Zn", "Zn", "Zn", "Zn", "Zn", "Se", "Se", "Se", "Se", "Se", "Se", "Se", "Se", "Zn", "Zn", "Zn", "Zn", "Se", "Se", "Se", "Se", "Zn", "Zn", "Zn", "Zn", "Se", "Se", "Se", "Se", "Zn", "Zn", "Zn", "Zn", "Se", "Se", "Se", "Se", "Zn", "Zn", "Zn", "Zn", "Se", "Se", "Se", "Se", "Zn", "Zn", "Zn", "Zn", "Se", "Se", "Se", "Se", "Zn", "Zn", "Zn", "Zn", "Se", "Se", "Se", "Se", "Zn", "Zn", "Zn", "Zn", "Se", "Se", "Se", "Se", "Zn", "Zn", "Zn", "Zn", "Zn", "Zn", "Zn", "Zn", "Se", "Se", "Se", "Se", "Zn", "Zn", "Se", "Se", "Zn", "Se", "Se", "Se", "Mo", "Mo", "Mo", "Mo", "Mo", "Mo", "Mo", "Mo", "Mo", "Mo", "Mo", "Mo", "C", "C", "C", "C", "C", "C", "Mo", "Mo", "Mo", "Mo", "Mo", "Mo", "Mo", "Mo", "Mo", "Mo", "Mo", "Mo", "C", "C", "C", "C", "C", "C", "Mo", "Mo", "Mo", "Mo", "Mo", "Mo", "Mo", "Mo", "Mo", "Mo", "Mo", "Mo", "C", "C", "C", "C", "C", "C", "Mo", "Mo", "Mo", "Mo", "Mo", "Mo", "Mo", "Mo", "Mo", "Mo", "Mo", "Mo", "C", "C", "C", "C", "C", "C"], "cartesian_positions_angstrom": [[-11.754, 3.359, -16.704], [-14.432, 1.979, -16.721], [-9.102, 1.968, -16.714], [-6.385, 3.365, -16.753], [-3.692, 1.974, -16.734], [-6.406, 0.555, -16.749], [-1.084, 3.395, -16.677], [-11.785, 0.547, -16.689], [-14.467, 4.816, -16.711], [-3.764, 4.823, -16.718], [-1.074, 0.549, -16.774], [-9.109, 4.802, -16.66], [-8.082, 3.333, -15.519], [-5.411, 1.973, -15.554], [-10.778, 1.942, -15.419], [-13.524, 3.422, -15.443], [-0.164, 1.941, -15.509], [-2.781, 3.429, -15.46], [-10.322, 0.062, -14.447], [-1.997, 1.763, -14.502], [-12.88, 5.207, -14.442], [-4.561, 0.454, -14.412], [-15.354, 3.398, -14.347], [-4.513, 3.437, -14.356], [-7.362, 5.031, -14.47], [-12.454, 2.231, -14.226], [-15.413, 0.42, -14.357], [-6.99, 2.118, -14.221], [-9.612, 3.147, -14.13], [-1.887, 4.776, -14.113], [-8.65, 0.856, -12.782], [-11.516, 4.061, -12.566], [-7.7, 3.727, -12.336], [-3.78, 4.801, -12.336], [-0.102, 4.698, -12.31], [-14.304, 1.738, -12.383], [-5.225, 1.931, -12.219], [-1.997, 1.564, -10.202], [-10.11, 1.582, -10.01], [-5.919, 1.334, -9.968], [-14.07, 1.366, -9.996], [-0.135, 5.738, -9.941], [-3.82, 5.712, -9.874], [-8.125, 0.259, -9.892], [-11.981, 0.227, -9.632], [-1.996, 2.72, -8.091], [-10.004, 2.84, -7.99], [-14.097, 2.85, -8.024], [-5.996, 2.861, -8.033], [-0.052, 4.239, -8.021], [-8.01, 4.273, -8.061], [-3.963, 4.204, -7.994], [-12.052, 4.199, -7.962], [-14.025, 1.417, -6.011], [-10.018, 1.417, -6.011], [-6.011, 1.417, -6.011], [-2.004, 1.417, -6.011], [-12.022, 0.0, -6.011], [-8.014, 0.0, -6.011], [-4.007, 0.0, -6.011], [0.0, 0.0, -6.011], [-12.022, 4.25, -4.007], [-8.014, 4.25, -4.007], [-4.007, 4.25, -4.007], [0.0, 4.25, -4.007], [-10.018, 2.834, -4.007], [-6.011, 2.834, -4.007], [-2.004, 2.834, -4.007], [-14.025, 2.834, -4.007], [-10.018, 1.417, -2.004], [-6.011, 1.417, -2.004], [-2.004, 1.417, -2.004], [-14.025, 1.417, -2.004], [-8.014, 0.0, -2.004], [-4.007, 0.0, -2.004], [0.0, 0.0, -2.004], [-12.022, 0.0, -2.004], [-8.014, 4.25, 0.0], [-4.007, 4.25, 0.0], [0.0, 4.25, 0.0], [-12.022, 4.25, 0.0], [-6.011, 2.834, 0.0], [-2.004, 2.834, 0.0], [-14.025, 2.834, 0.0], [-10.018, 2.834, 0.0], [-6.011, 1.417, 2.004], [-2.004, 1.417, 2.004], [-14.025, 1.417, 2.004], [-10.018, 1.417, 2.004], [-4.007, 0.0, 2.004], [0.0, 0.0, 2.004], [-12.022, 0.0, 2.004], [-8.014, 0.0, 2.004], [-4.007, 4.25, 4.007], [0.0, 4.25, 4.007], [-12.022, 4.25, 4.007], [-8.014, 4.25, 4.007], [-2.004, 2.834, 4.007], [-14.025, 2.834, 4.007], [-10.018, 2.834, 4.007], [-6.011, 2.834, 4.007], [-2.004, 1.417, 6.011], [-14.025, 1.417, 6.011], [-10.018, 1.417, 6.011], [-6.011, 1.417, 6.011], [0.0, 0.0, 6.011], [-12.022, 0.0, 6.011], [-8.014, 0.0, 6.011], [-4.007, 0.0, 6.011], [-3.963, 4.127, 7.905], [-12.073, 4.253, 8.011], [-15.977, 4.278, 8.033], [-8.028, 4.272, 8.102], [-1.883, 2.841, 7.992], [-10.065, 2.876, 8.012], [-6.038, 2.852, 8.006], [-14.031, 2.757, 8.061], [-3.9, 5.772, 9.572], [-12.252, 5.773, 9.896], [-8.041, 0.215, 9.999], [-15.88, 5.78, 9.962], [-1.946, 1.4, 9.966], [-5.863, 1.373, 9.983], [-10.172, 1.421, 9.977], [-14.059, 1.649, 10.183], [-10.902, 2.067, 12.252], [-4.855, 1.066, 12.3], [-0.024, 4.898, 12.34], [-12.361, 4.975, 12.357], [-1.922, 1.84, 12.375], [-8.222, 3.681, 12.368], [-4.49, 3.968, 12.338], [-7.823, 0.779, 12.593], [-14.268, 5.007, 14.13], [-6.326, 3.633, 14.179], [-8.962, 2.226, 14.278], [-0.872, 3.581, 14.321], [-3.699, 2.353, 14.247], [-8.862, 5.106, 14.417], [-11.618, 3.605, 14.345], [-3.496, 5.282, 14.362], [-0.779, 0.601, 14.405], [-11.59, 0.664, 14.42], [-14.159, 1.986, 14.486], [-6.321, 0.688, 14.546], [-13.36, 3.627, 15.452], [-2.649, 3.653, 15.443], [-16.002, 2.166, 15.478], [-5.371, 2.294, 15.484], [-10.683, 2.172, 15.52], [-8.03, 3.604, 15.531], [-7.099, 5.049, 16.699], [-1.715, 5.063, 16.658], [-12.406, 5.033, 16.708], [-4.416, 0.744, 16.622], [-15.092, 0.767, 16.754], [-15.081, 3.614, 16.658], [-9.758, 0.76, 16.752], [-12.435, 2.18, 16.724], [-9.781, 3.576, 16.771], [-1.734, 2.213, 16.715], [-4.364, 3.595, 16.752], [-7.094, 2.224, 16.737], [-2.657, 0.783, 17.911], [-7.989, 0.783, 17.959], [-13.343, 0.748, 17.96], [-16.026, 5.0, 17.937], [-5.307, 5.042, 17.917], [-10.685, 5.021, 17.959], [-0.928, 3.556, 19.095], [-6.242, 3.585, 19.112], [-11.629, 3.592, 19.156], [-3.584, 2.24, 19.079], [-8.946, 2.208, 19.141], [-14.28, 2.215, 19.138], [-3.584, 5.07, 19.155], [-8.93, 5.04, 19.172], [-14.306, 5.036, 19.184], [-0.922, 0.744, 19.15], [-6.245, 0.746, 19.172], [-11.612, 0.764, 19.17], [-2.648, 3.606, 20.354], [-7.979, 3.597, 20.348], [-13.359, 3.601, 20.394], [-16.013, 2.192, 20.374], [-5.307, 2.203, 20.346], [-10.674, 2.211, 20.378], [-15.068, 0.719, 21.554], [-4.388, 0.754, 21.572], [-9.712, 0.764, 21.55], [-1.717, 5.064, 21.56], [-7.038, 5.045, 21.544], [-12.396, 5.037, 21.57], [-1.708, 2.242, 21.627], [-7.044, 2.221, 21.588], [-12.408, 2.203, 21.603], [-15.083, 3.548, 21.657], [-4.368, 3.572, 21.612], [-9.708, 3.605, 21.58], [-2.656, 0.782, 22.792], [-7.986, 0.764, 22.766], [-13.353, 0.761, 22.809], [-16.026, 5.02, 22.807], [-5.312, 5.009, 22.774], [-10.647, 5.039, 22.783]]}}, {"contact_face": "(001)", "contact_strains_percent": [6.0, -6.3], "area_angstrom2": 113.5, "formula": "C32Mo78Se78Zn71", "electron_barrier_eV": 0.54, "hole_barrier_eV": 1.75, "interface_energy_J_per_m2": 1.9, "rough_electron_barriers_at_the_semiconductors_upper_and_lower_faces_from_the_field_in_its_middle_eV": [0.62, 0.45], "k_mesh": [6, 2, 1], "largest_force_eV_per_angstrom": 0.081, "relaxation_settled": true, "thickest_mixed_layer_angstrom": 0.0, "contact_atoms": 110, "contact_atoms_over_3.6_angstrom_from_the_semiconductors": 67, "structure_from_the_learned_potential": {"lattice_angstrom": [[0.0, 5.667, 0.0], [-20.036, 0.0, 0.0], [-0.182, -1.95, 43.289]], "species": ["Mo", "Mo", "Mo", "Mo", "Mo", "Mo", "Mo", "Mo", "C", "C", "C", "C", "C", "C", "C", "C", "Mo", "Mo", "Mo", "Mo", "Mo", "Mo", "Mo", "Mo", "Mo", "Mo", "Mo", "Mo", "Mo", "Mo", "Se", "Se", "Se", "Se", "Se", "Se", "Zn", "Zn", "Se", "Zn", "Se", "Se", "Se", "Zn", "Zn", "Zn", "Se", "Se", "Zn", "Zn", "Se", "Se", "Se", "Se", "Zn", "Se", "Zn", "Zn", "Zn", "Zn", "Zn", "Zn", "Zn", "Zn", "Zn", "Se", "Se", "Se", "Se", "Se", "Se", "Se", "Se", "Se", "Se", "Zn", "Zn", "Zn", "Zn", "Zn", "Se", "Se", "Se", "Se", "Se", "Zn", "Zn", "Zn", "Zn", "Zn", "Se", "Se", "Se", "Se", "Se", "Zn", "Zn", "Zn", "Zn", "Zn", "Se", "Se", "Se", "Se", "Se", "Zn", "Zn", "Zn", "Zn", "Zn", "Se", "Se", "Se", "Se", "Se", "Zn", "Zn", "Zn", "Zn", "Zn", "Se", "Se", "Se", "Se", "Se", "Zn", "Zn", "Zn", "Zn", "Zn", "Se", "Se", "Se", "Se", "Se", "Zn", "Zn", "Zn", "Zn", "Zn", "Se", "Se", "Se", "Se", "Se", "Zn", "Zn", "Zn", "Zn", "Zn", "Zn", "Zn", "Zn", "Zn", "Se", "Zn", "Se", "Se", "Se", "Se", "Zn", "Zn", "Se", "Zn", "Zn", "Zn", "Se", "Se", "Se", "Se", "Se", "Se", "Se", "Se", "Zn", "Zn", "Zn", "Se", "Se", "Mo", "Mo", "Mo", "Mo", "Mo", "Mo", "Mo", "Mo", "Mo", "Mo", "Mo", "Mo", "Mo", "Mo", "Mo", "Mo", "C", "C", "C", "C", "C", "C", "C", "C", "Mo", "Mo", "Mo", "Mo", "Mo", "Mo", "Mo", "Mo", "Mo", "Mo", "Mo", "Mo", "Mo", "Mo", "Mo", "Mo", "C", "C", "C", "C", "C", "C", "C", "C", "Mo", "Mo", "Mo", "Mo", "Mo", "Mo", "Mo", "Mo", "Mo", "Mo", "Mo", "Mo", "Mo", "Mo", "Mo", "Mo", "C", "C", "C", "C", "C", "C", "C", "C", "Mo", "Mo", "Mo", "Mo", "Mo", "Mo", "Mo", "Mo"], "cartesian_positions_angstrom": [[-5.826, 4.951, -18.833], [-10.769, 5.037, -18.79], [-15.769, 5.076, -18.72], [-10.832, 2.21, -18.788], [-15.793, 2.221, -18.736], [-5.888, 2.15, -18.785], [-0.752, 2.232, -18.527], [-0.812, 4.957, -18.512], [-14.503, 0.84, -17.843], [-9.548, 0.845, -17.879], [-12.032, 3.622, -17.841], [-19.59, 0.77, -17.725], [-4.728, 0.729, -17.803], [-16.979, 3.643, -17.781], [-7.068, 3.561, -17.823], [-2.236, 3.566, -17.773], [-8.366, 5.008, -17.122], [-18.164, 2.153, -17.002], [-3.527, 4.939, -16.988], [-13.333, 5.021, -17.019], [-3.482, 2.155, -16.986], [-18.172, 5.111, -16.964], [-13.238, 2.184, -16.914], [-8.308, 2.183, -16.863], [-6.137, 0.723, -16.247], [-15.571, 3.76, -16.228], [-10.85, 0.922, -16.273], [-10.762, 3.766, -16.227], [-5.743, 3.547, -16.195], [-15.788, 0.834, -16.15], [-20.015, 3.619, -16.148], [-2.22, 0.67, -15.37], [-18.031, 0.897, -14.796], [-12.209, 5.142, -14.777], [-14.358, 2.255, -14.566], [-9.601, 2.203, -14.546], [-7.672, 4.709, -14.559], [-4.333, 5.276, -14.402], [-5.515, 1.993, -14.165], [-15.929, 5.113, -13.98], [-0.02, 4.398, -12.269], [-7.988, 4.349, -12.128], [-4.014, 4.404, -12.085], [-13.949, 2.837, -11.973], [-9.978, 2.918, -11.97], [-6.011, 2.96, -11.921], [-11.993, 4.18, -11.904], [-16.057, 4.161, -11.838], [-1.97, 3.217, -11.646], [-18.214, 3.088, -11.623], [-10.001, 1.387, -10.07], [-1.995, 1.45, -10.04], [-14.003, 1.354, -10.044], [-6.018, 1.468, -10.029], [-0.027, 5.618, -10.119], [-18.063, 1.37, -9.992], [-4.026, 5.75, -10.022], [-8.001, 5.7, -10.03], [-11.99, 5.585, -9.966], [-16.005, 5.691, -9.908], [-9.999, 2.803, -8.032], [-14.008, 2.803, -8.026], [-2.001, 2.846, -7.984], [-18.065, 2.835, -7.98], [-6.007, 2.858, -7.986], [-0.013, 4.274, -8.056], [-4.0, 4.279, -8.053], [-8.01, 4.258, -8.049], [-16.036, 4.213, -7.987], [-12.009, 4.215, -7.966], [-14.025, 1.417, -6.011], [-10.018, 1.417, -6.011], [-6.011, 1.417, -6.011], [-2.004, 1.417, -6.011], [-18.033, 1.417, -6.011], [-12.022, 0.0, -6.011], [-8.014, 0.0, -6.011], [-4.007, 0.0, -6.011], [0.0, 0.0, -6.011], [-16.029, 0.0, -6.011], [-12.022, 4.25, -4.007], [-8.014, 4.25, -4.007], [-4.007, 4.25, -4.007], [0.0, 4.25, -4.007], [-16.029, 4.25, -4.007], [-10.018, 2.834, -4.007], [-6.011, 2.834, -4.007], [-2.004, 2.834, -4.007], [-18.033, 2.834, -4.007], [-14.025, 2.834, -4.007], [-10.018, 1.417, -2.004], [-6.011, 1.417, -2.004], [-2.004, 1.417, -2.004], [-18.033, 1.417, -2.004], [-14.025, 1.417, -2.004], [-8.014, 0.0, -2.004], [-4.007, 0.0, -2.004], [0.0, 0.0, -2.004], [-16.029, 0.0, -2.004], [-12.022, 0.0, -2.004], [-8.014, 4.25, 0.0], [-4.007, 4.25, 0.0], [0.0, 4.25, 0.0], [-16.029, 4.25, 0.0], [-12.022, 4.25, 0.0], [-6.011, 2.834, 0.0], [-2.004, 2.834, 0.0], [-18.033, 2.834, 0.0], [-14.025, 2.834, 0.0], [-10.018, 2.834, 0.0], [-6.011, 1.417, 2.004], [-2.004, 1.417, 2.004], [-18.033, 1.417, 2.004], [-14.025, 1.417, 2.004], [-10.018, 1.417, 2.004], [-4.007, 0.0, 2.004], [0.0, 0.0, 2.004], [-16.029, 0.0, 2.004], [-12.022, 0.0, 2.004], [-8.014, 0.0, 2.004], [-4.007, 4.25, 4.007], [0.0, 4.25, 4.007], [-16.029, 4.25, 4.007], [-12.022, 4.25, 4.007], [-8.014, 4.25, 4.007], [-2.004, 2.834, 4.007], [-18.033, 2.834, 4.007], [-14.025, 2.834, 4.007], [-10.018, 2.834, 4.007], [-6.011, 2.834, 4.007], [-2.004, 1.417, 6.011], [-18.033, 1.417, 6.011], [-14.025, 1.417, 6.011], [-10.018, 1.417, 6.011], [-6.011, 1.417, 6.011], [0.0, 0.0, 6.011], [-16.029, 0.0, 6.011], [-12.022, 0.0, 6.011], [-8.014, 0.0, 6.011], [-4.007, 0.0, 6.011], [-7.997, 4.219, 7.966], [-3.996, 4.248, 8.024], [-12.03, 4.241, 8.018], [-0.002, 4.272, 8.059], [-16.043, 4.268, 8.054], [-10.008, 2.835, 7.99], [-14.036, 2.847, 7.987], [-18.051, 2.84, 8.013], [-5.981, 2.809, 8.003], [-2.002, 2.829, 8.016], [-8.007, 5.61, 9.962], [-16.05, 5.746, 10.009], [-12.012, 5.68, 9.986], [-0.018, 5.692, 10.07], [-10.013, 1.363, 9.962], [-3.97, 5.601, 10.077], [-5.983, 1.361, 9.993], [-14.019, 1.426, 10.016], [-2.009, 1.417, 10.051], [-18.053, 1.462, 10.083], [-5.971, 3.154, 11.586], [-9.931, 2.871, 11.818], [-8.035, 4.276, 11.953], [-14.039, 2.968, 11.862], [-2.1, 2.928, 11.933], [-18.026, 2.938, 12.025], [-11.972, 4.243, 12.015], [-16.024, 4.361, 12.072], [-0.041, 4.262, 12.116], [-4.005, 4.371, 12.17], [-14.355, 1.778, 14.121], [-17.776, 1.666, 14.2], [-1.778, 1.591, 14.289], [-9.998, 1.924, 14.282], [-15.562, 4.93, 14.406], [-11.678, 4.775, 14.371], [-0.551, 4.874, 14.456], [-6.864, 5.092, 14.757], [-5.1, 2.217, 14.781], [-3.066, 3.286, 15.877], [-3.287, 0.201, 15.945], [-8.841, 0.42, 15.927], [-8.601, 3.39, 15.927], [-13.599, 3.331, 15.958], [-18.424, 5.72, 16.045], [-13.498, 0.355, 16.008], [-18.602, 3.106, 16.076], [-16.011, 1.711, 16.219], [-11.202, 1.713, 16.605], [-5.538, 4.008, 16.654], [-0.887, 1.586, 16.761], [-6.417, 1.161, 16.703], [-16.054, 4.521, 16.905], [-11.013, 4.513, 16.867], [-0.811, 4.444, 16.991], [-4.719, 5.804, 17.474], [-17.204, 2.958, 17.573], [-7.24, 3.019, 17.455], [-14.882, 0.424, 17.554], [-2.152, 2.983, 17.663], [-12.366, 3.115, 17.595], [-19.635, 0.267, 17.705], [-9.878, 0.379, 17.646], [-3.448, 1.577, 18.463], [-8.493, 4.526, 18.448], [-3.434, 4.453, 18.51], [-18.514, 1.717, 18.595], [-8.506, 1.687, 18.477], [-13.591, 1.727, 18.522], [-13.568, 4.58, 18.537], [-18.429, 4.497, 18.653], [-0.933, 3.059, 19.412], [-5.982, 3.039, 19.22], [-11.046, 3.114, 19.278], [-16.011, 3.086, 19.362], [-0.931, 0.231, 19.408], [-5.963, 0.208, 19.246], [-11.049, 0.256, 19.332], [-16.018, 0.249, 19.362], [-2.239, 1.63, 20.257], [-7.226, 1.639, 20.164], [-12.278, 1.694, 20.211], [-17.251, 1.663, 20.293], [-19.75, 4.489, 20.344], [-4.718, 4.438, 20.188], [-9.729, 4.492, 20.16], [-14.772, 4.514, 20.262], [-18.499, 0.253, 21.227], [-3.465, 0.186, 21.129], [-8.469, 0.226, 21.073], [-13.498, 0.265, 21.122], [-18.512, 3.063, 21.215], [-3.471, 3.039, 21.158], [-8.489, 3.064, 21.063], [-13.5, 3.105, 21.134], [-0.985, 4.497, 22.053], [-5.992, 4.467, 21.866], [-10.981, 4.516, 21.878], [-16.007, 4.527, 21.958], [-0.998, 1.661, 22.062], [-5.974, 1.628, 21.879], [-10.982, 1.682, 21.902], [-15.998, 1.693, 21.987], [-19.795, 0.25, 22.972], [-4.753, 0.188, 22.816], [-9.733, 0.252, 22.783], [-14.724, 0.272, 22.838], [-2.231, 3.081, 22.947], [-7.255, 3.053, 22.762], [-12.225, 3.103, 22.81], [-17.238, 3.11, 22.892], [-18.496, 1.667, 23.777], [-3.542, 1.634, 23.727], [-8.494, 1.659, 23.702], [-13.468, 1.688, 23.732], [-18.482, 4.513, 23.834], [-3.5, 4.479, 23.821], [-8.489, 4.489, 23.69], [-13.456, 4.53, 23.73]]}, "structure_relaxed_in_r2scan": {"lattice_angstrom": [[0.0, 5.667, 0.0], [-20.036, 0.0, 0.0], [-0.208, -1.993, 43.267]], "species": ["Mo", "Mo", "Mo", "Mo", "Mo", "Mo", "Mo", "Mo", "C", "C", "C", "C", "C", "C", "C", "C", "Mo", "Mo", "Mo", "Mo", "Mo", "Mo", "Mo", "Mo", "Mo", "Mo", "Mo", "Mo", "Mo", "Mo", "Se", "Se", "Se", "Se", "Se", "Se", "Zn", "Zn", "Se", "Zn", "Se", "Se", "Se", "Zn", "Zn", "Zn", "Se", "Se", "Zn", "Zn", "Se", "Se", "Se", "Se", "Zn", "Se", "Zn", "Zn", "Zn", "Zn", "Zn", "Zn", "Zn", "Zn", "Zn", "Se", "Se", "Se", "Se", "Se", "Se", "Se", "Se", "Se", "Se", "Zn", "Zn", "Zn", "Zn", "Zn", "Se", "Se", "Se", "Se", "Se", "Zn", "Zn", "Zn", "Zn", "Zn", "Se", "Se", "Se", "Se", "Se", "Zn", "Zn", "Zn", "Zn", "Zn", "Se", "Se", "Se", "Se", "Se", "Zn", "Zn", "Zn", "Zn", "Zn", "Se", "Se", "Se", "Se", "Se", "Zn", "Zn", "Zn", "Zn", "Zn", "Se", "Se", "Se", "Se", "Se", "Zn", "Zn", "Zn", "Zn", "Zn", "Se", "Se", "Se", "Se", "Se", "Zn", "Zn", "Zn", "Zn", "Zn", "Se", "Se", "Se", "Se", "Se", "Zn", "Zn", "Zn", "Zn", "Zn", "Zn", "Zn", "Zn", "Zn", "Se", "Zn", "Se", "Se", "Se", "Se", "Zn", "Zn", "Se", "Zn", "Zn", "Zn", "Se", "Se", "Se", "Se", "Se", "Se", "Se", "Se", "Zn", "Zn", "Zn", "Se", "Se", "Mo", "Mo", "Mo", "Mo", "Mo", "Mo", "Mo", "Mo", "Mo", "Mo", "Mo", "Mo", "Mo", "Mo", "Mo", "Mo", "C", "C", "C", "C", "C", "C", "C", "C", "Mo", "Mo", "Mo", "Mo", "Mo", "Mo", "Mo", "Mo", "Mo", "Mo", "Mo", "Mo", "Mo", "Mo", "Mo", "Mo", "C", "C", "C", "C", "C", "C", "C", "C", "Mo", "Mo", "Mo", "Mo", "Mo", "Mo", "Mo", "Mo", "Mo", "Mo", "Mo", "Mo", "Mo", "Mo", "Mo", "Mo", "C", "C", "C", "C", "C", "C", "C", "C", "Mo", "Mo", "Mo", "Mo", "Mo", "Mo", "Mo", "Mo"], "cartesian_positions_angstrom": [[-5.782, 4.963, -18.824], [-10.738, 5.064, -18.793], [-15.731, 5.117, -18.78], [-10.78, 2.241, -18.782], [-15.76, 2.258, -18.737], [-5.859, 2.15, -18.779], [-0.674, 2.294, -18.5], [-0.804, 5.048, -18.535], [-14.485, 0.861, -17.849], [-9.531, 0.859, -17.856], [-11.99, 3.656, -17.824], [-19.564, 0.801, -17.689], [-4.676, 0.74, -17.784], [-16.92, 3.703, -17.772], [-7.008, 3.588, -17.804], [-2.205, 3.622, -17.77], [-8.221, 5.126, -17.089], [-18.082, 2.201, -16.973], [-3.466, 4.983, -16.938], [-13.277, 5.084, -17.012], [-3.466, 2.217, -16.992], [-18.1, 5.165, -16.928], [-13.218, 2.22, -16.922], [-8.365, 2.316, -16.919], [-6.061, 0.724, -16.229], [-15.44, 3.775, -16.271], [-10.806, 0.919, -16.244], [-10.703, 3.781, -16.227], [-5.671, 3.491, -16.17], [-15.772, 0.899, -16.165], [-19.984, 3.63, -16.153], [-2.388, 0.824, -15.188], [-18.008, 0.991, -14.717], [-12.179, 5.118, -14.741], [-14.327, 2.248, -14.554], [-9.59, 2.231, -14.504], [-7.596, 4.772, -14.541], [-4.416, 5.129, -14.383], [-5.88, 2.019, -14.113], [-16.094, 5.022, -14.086], [-0.035, 4.357, -12.272], [-7.989, 4.403, -12.095], [-4.038, 4.355, -12.052], [-13.97, 2.826, -12.034], [-9.964, 2.938, -12.016], [-6.056, 2.959, -11.853], [-12.003, 4.163, -11.863], [-16.081, 4.15, -11.878], [-1.982, 3.179, -11.656], [-18.211, 3.037, -11.67], [-10.018, 1.415, -10.06], [-1.997, 1.42, -10.03], [-14.021, 1.365, -10.048], [-6.024, 1.456, -9.974], [-0.03, 5.576, -10.145], [-18.081, 1.348, -9.991], [-4.04, 5.734, -10.032], [-8.028, 5.715, -10.02], [-12.002, 5.605, -9.972], [-16.014, 5.677, -9.961], [-10.018, 2.813, -8.042], [-14.021, 2.808, -8.045], [-2.004, 2.834, -7.998], [-18.063, 2.827, -8.003], [-6.015, 2.876, -7.976], [-0.016, 4.262, -8.046], [-3.997, 4.275, -8.039], [-8.023, 4.263, -8.033], [-16.045, 4.222, -7.996], [-12.023, 4.224, -7.959], [-14.025, 1.417, -6.011], [-10.018, 1.417, -6.011], [-6.011, 1.417, -6.011], [-2.004, 1.417, -6.011], [-18.033, 1.417, -6.011], [-12.022, 0.0, -6.011], [-8.014, 0.0, -6.011], [-4.007, 0.0, -6.011], [0.0, 0.0, -6.011], [-16.029, 0.0, -6.011], [-12.022, 4.25, -4.007], [-8.014, 4.25, -4.007], [-4.007, 4.25, -4.007], [0.0, 4.25, -4.007], [-16.029, 4.25, -4.007], [-10.018, 2.834, -4.007], [-6.011, 2.834, -4.007], [-2.004, 2.834, -4.007], [-18.033, 2.834, -4.007], [-14.025, 2.834, -4.007], [-10.018, 1.417, -2.004], [-6.011, 1.417, -2.004], [-2.004, 1.417, -2.004], [-18.033, 1.417, -2.004], [-14.025, 1.417, -2.004], [-8.014, 0.0, -2.004], [-4.007, 0.0, -2.004], [0.0, 0.0, -2.004], [-16.029, 0.0, -2.004], [-12.022, 0.0, -2.004], [-8.014, 4.25, 0.0], [-4.007, 4.25, 0.0], [0.0, 4.25, 0.0], [-16.029, 4.25, 0.0], [-12.022, 4.25, 0.0], [-6.011, 2.834, 0.0], [-2.004, 2.834, 0.0], [-18.033, 2.834, 0.0], [-14.025, 2.834, 0.0], [-10.018, 2.834, 0.0], [-6.011, 1.417, 2.004], [-2.004, 1.417, 2.004], [-18.033, 1.417, 2.004], [-14.025, 1.417, 2.004], [-10.018, 1.417, 2.004], [-4.007, 0.0, 2.004], [0.0, 0.0, 2.004], [-16.029, 0.0, 2.004], [-12.022, 0.0, 2.004], [-8.014, 0.0, 2.004], [-4.007, 4.25, 4.007], [0.0, 4.25, 4.007], [-16.029, 4.25, 4.007], [-12.022, 4.25, 4.007], [-8.014, 4.25, 4.007], [-2.004, 2.834, 4.007], [-18.033, 2.834, 4.007], [-14.025, 2.834, 4.007], [-10.018, 2.834, 4.007], [-6.011, 2.834, 4.007], [-2.004, 1.417, 6.011], [-18.033, 1.417, 6.011], [-14.025, 1.417, 6.011], [-10.018, 1.417, 6.011], [-6.011, 1.417, 6.011], [0.0, 0.0, 6.011], [-16.029, 0.0, 6.011], [-12.022, 0.0, 6.011], [-8.014, 0.0, 6.011], [-4.007, 0.0, 6.011], [-7.995, 4.219, 7.956], [-3.995, 4.254, 8.017], [-12.03, 4.239, 8.005], [-0.004, 4.275, 8.045], [-16.042, 4.263, 8.039], [-10.008, 2.838, 8.004], [-14.037, 2.844, 8.002], [-18.054, 2.844, 8.018], [-5.981, 2.812, 8.017], [-2.004, 2.833, 8.028], [-7.998, 5.612, 9.964], [-16.051, 5.725, 10.021], [-12.012, 5.669, 9.993], [-0.028, 5.691, 10.074], [-10.008, 1.354, 9.953], [-3.97, 5.611, 10.08], [-5.982, 1.37, 9.996], [-14.022, 1.411, 10.006], [-2.012, 1.432, 10.052], [-18.054, 1.448, 10.054], [-5.958, 3.144, 11.637], [-9.937, 2.838, 11.85], [-8.038, 4.257, 11.924], [-14.054, 2.937, 11.887], [-2.102, 2.937, 11.979], [-18.028, 2.936, 11.995], [-11.976, 4.21, 11.973], [-16.03, 4.344, 12.063], [-0.038, 4.269, 12.086], [-3.999, 4.393, 12.163], [-14.309, 1.783, 14.15], [-17.839, 1.703, 14.194], [-1.829, 1.61, 14.284], [-9.932, 1.938, 14.293], [-15.687, 4.836, 14.447], [-11.892, 4.72, 14.341], [-0.314, 4.969, 14.436], [-6.849, 5.066, 14.719], [-5.103, 2.21, 14.747], [-3.114, 3.395, 15.868], [-3.316, 0.225, 15.895], [-8.781, 0.42, 15.938], [-8.572, 3.425, 15.949], [-13.66, 3.387, 16.003], [-18.297, 5.77, 16.101], [-13.513, 0.336, 16.033], [-18.544, 3.183, 16.082], [-16.005, 1.752, 16.228], [-11.164, 1.693, 16.606], [-5.591, 4.064, 16.677], [-0.956, 1.524, 16.75], [-6.379, 1.204, 16.697], [-16.043, 4.555, 16.946], [-11.006, 4.494, 16.836], [-0.742, 4.391, 16.933], [-4.706, 5.862, 17.483], [-17.176, 2.966, 17.61], [-7.254, 3.029, 17.481], [-14.879, 0.482, 17.583], [-2.164, 3.007, 17.629], [-12.365, 3.084, 17.579], [-19.658, 0.281, 17.676], [-9.887, 0.367, 17.637], [-3.435, 1.597, 18.513], [-8.508, 4.545, 18.468], [-3.424, 4.485, 18.5], [-18.54, 1.738, 18.604], [-8.543, 1.702, 18.512], [-13.596, 1.769, 18.595], [-13.531, 4.607, 18.561], [-18.435, 4.54, 18.694], [-0.955, 3.079, 19.389], [-6.024, 3.069, 19.246], [-11.029, 3.091, 19.266], [-16.006, 3.109, 19.39], [-0.946, 0.232, 19.416], [-5.919, 0.24, 19.258], [-11.068, 0.243, 19.328], [-16.015, 0.275, 19.389], [-2.213, 1.641, 20.261], [-7.215, 1.623, 20.163], [-12.262, 1.701, 20.218], [-17.263, 1.673, 20.283], [-19.763, 4.489, 20.327], [-4.712, 4.427, 20.176], [-9.749, 4.495, 20.159], [-14.763, 4.533, 20.273], [-18.523, 0.265, 21.221], [-3.492, 0.216, 21.102], [-8.472, 0.232, 21.079], [-13.481, 0.272, 21.135], [-18.528, 3.068, 21.204], [-3.43, 3.07, 21.162], [-8.483, 3.083, 21.053], [-13.518, 3.124, 21.145], [-0.975, 4.503, 22.029], [-5.975, 4.44, 21.851], [-10.976, 4.517, 21.889], [-16.022, 4.548, 21.976], [-0.995, 1.663, 22.059], [-6.014, 1.602, 21.91], [-10.981, 1.697, 21.911], [-15.986, 1.715, 21.964], [-19.793, 0.257, 22.973], [-4.743, 0.184, 22.817], [-9.715, 0.253, 22.785], [-14.726, 0.294, 22.833], [-2.229, 3.096, 22.937], [-7.261, 3.057, 22.771], [-12.233, 3.102, 22.817], [-17.267, 3.115, 22.867], [-18.497, 1.691, 23.787], [-3.563, 1.667, 23.699], [-8.479, 1.658, 23.704], [-13.477, 1.7, 23.756], [-18.506, 4.521, 23.838], [-3.493, 4.505, 23.817], [-8.489, 4.48, 23.685], [-13.456, 4.55, 23.696]]}}], "notes_on_the_results": {"notes": ["in cells 1 and 2 the two interfaces together are rich in the semiconductor's anions, as the search could choose among a face's endings and add atoms; a real contact with fewer to draw on could have another barrier", "the search could add or remove atoms at the chemical potentials given, as if from a reservoir, and the interface energy includes what that gained; had the two crystals been their only source, with pure elements left over, the same cells would give 2.43 J/m², or less if those elements reacted in turn", "the calculated gap is 0.2 to 0.4 eV narrower than the measured one"]}, "run_times": ["structure search with the learned potential PET-MAD, 4 runs (205 to 276 atoms): 1,162 to 1,633 s each on 16 vCPUs (AMD EPYC).", "r²SCAN relaxation in our DFT code, 2 runs (205 to 259 atoms): 675 to 851 s each on 60 vCPUs (Intel Xeon).", "r²SCAN single point in our DFT code (205 atoms): 1,315 s on 60 vCPUs (Intel Xeon).", "r²SCAN single point in our DFT code (259 atoms): 438 s on 60 vCPUs (AMD EPYC)."]}